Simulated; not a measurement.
{"formula": "Zr2RhGa8", "space_group": "P4/mmm", "property": "optical response and colour of a metal", "method": {"name": "r²SCAN", "program": "dft", "known_error": "In our tests on 21 metals, its reflectance near 633 nm missed the measured one by 4 percentage points in the median, but by 19 to 28 in copper, TiN and AuAl₂, and in an earlier test by 38 in VN."}, "notes": ["The spectrum is that of independent particles, without local fields or spin–orbit coupling. The free electrons' damping isn't calculated, but taken as 0.1 eV. The transitions between bands are smeared by 0.1 eV, and their lifetimes, which would smooth peaks and dips, are left out.", "A reflectance is a flat surface's at normal incidence, and the colour is that of its mirror reflection in daylight. They and ε are means over polarisations. The film is free-standing and has that mean ε, and the sunlight is AM1.5G. The sphere is far smaller than the wavelength, and a value for a range is a mean over photon energy.", "The lowest plasmon is taken as the first energy at which ε₁ rises through zero with an ε₂ under 2, or under 5 if that zero is sharp. The strongest peak of energy loss can lie far higher. Over 8 eV ε₁ often grazes zero, so the plasmon can be many eV wide, and another zero could have counted. Its energy hasn't been tested against measurement."], "structure": {"cell": {"a": 4.164, "c": 10.735}, "sites": [["Zr", "2g", 0, 0, 0.3144], ["Rh", "1a", 0, 0, 0], ["Ga", "2e", 0, 0.5, 0.5], ["Ga", "2h", 0.5, 0.5, 0.3103], ["Ga", "4i", 0, 0.5, 0.1275]], "relaxed_in": "r²SCAN", "starting_structure": "a calculated one from the Alexandria database"}, "values": {"unscreened_plasma_energy_of_free_electrons_eV": 5.32, "least_unscreened_plasma_energy_over_polarisations_eV": 3.81, "polarisation_of_plasmon_and_onset": "across c", "lowest_plasmon_eV": 15.17, "interband_onset_eV": null, "reflectance_percent": {"450 nm": 53, "550 nm": 55, "633 nm": 55, "650 nm": 55}, "permittivity_at_633_nm": {"ε1": -0.87, "ε2": 22}, "interband_ε2": {"0.5 eV": 52, "0.75 eV": 48, "1 eV": 39, "1.25 eV": 34, "1.5 eV": 23, "2 eV": 21, "3 eV": 18, "5 eV": 11}, "plasmonic_quality_−ε1/ε2_at_633_nm": 0.04, "colour_CIELAB": {"L*": 79, "a*": 0, "b*": 2, "C*": 2}, "sunlight_absorbed_by_an_opaque_piece_percent": 37, "daylight_through_a_10_nm_film_percent": 21, "width_of_hyperbolic_range_eV": 0.0, "absorption_of_a_small_sphere_in_water_um2_per_um3": {"400 to 700 nm": 14, "700 to 1350 nm": 4.7}, "mean_interband_ε2_from_800_to_2500_nm": 39}, "ground_state": {"method": "r²SCAN", "program": "dft", "energy_above_hull_meV_per_atom": 14, "magnetic_order": "none"}, "notes_on_the_results": {"notes": ["The free electrons' plasma energy is 5.32 eV (5.9 across c and 3.8 along c). The plasmon is given for light polarised across c, where the crystal conducts best. That polarisation's ε₁ first rises through zero at 3.27 eV, but with an ε₂ of 15 that is too damped to count as a plasmon. The lowest zero that is sharp, or has little loss, is the plasmon at 15.17 eV.", "For light polarised across c, the ε₂ of the transitions between bands is already over 1 at 0.3 eV, the lowest energy that is looked at, so no onset is given. A clear window, in which it stays under 1 just above the plasmon, is looked for only where the plasmon lies under 5 eV.", "At 633 nm, by axis, ε is −1.7 + 17i across c and 0.79 + 30i along c. Depending on the polarisation, it reflects 53% across c and 60% along c, a contrast of 6 points by the unrounded values.", "The absorption of a small sphere of it in water has no strong, clear peak between 0.5 and 5 eV, but rises to 48 μm² per μm³ by 5 eV. The sphere's plasmon needs ε₁ near −3.5 and a small ε₂.", "From 0.71 eV to 1.31 eV, ε₁ is negative for one polarisation and positive for another, and that is the widest of several such stretches. But to count as hyperbolic it has to be larger in size than ε₂ in both, and no such range is 0.05 eV wide. Within that stretch it comes nearest at 0.92 eV, where ε is −39 + 44i across c and 11 + 46i along c."]}, "run_times": {"this_property": ["r²SCAN single point with independent-particle optics (11 atoms, 324 k-points, 162-point k-mesh for the optics, 145 bands, k·p interpolation between the k-points): 1.7 min on 4 vCPUs (AMD EPYC)."]}}